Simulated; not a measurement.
{"formula": "FeV4O12", "space_group": "P1", "property": "relaxed structure and formation energy", "method": {"name": "r²SCAN+U (U = 2.5 eV on Fe and 1 eV on V)", "program": "dft", "known_error": "On oxides and halides with a U in our tests, it missed measured formation enthalpies by 0.03 eV per atom and volumes by 1% on average. Its competing phases and elements may have used any of our builds. Put on one zero, their energies agreed within 0.13 meV per atom in nine of ten, but about one magnetic run in fifty ended in another state."}, "notes": ["The hull is built from a list of measured and predicted phases of these elements, in the same method. Most of those were relaxed by a learned potential and then loosely by DFT, which in a few left the potential's cell as it was.", "The energies of the metals with a U, and of O₂, F₂ and Cl₂, each have a shift that is fitted to measured formation enthalpies.", "A label such as V1 counts that element's sites, in the structure's order.", "The formation energy is relative to Fe's fitted energy, V's fitted energy and O₂'s fitted energy.", "In our tests on oxides, the gap in r²SCAN with a U missed measured ones by 0.5 eV on average, and was about as often too wide as too narrow.", "r²SCAN+U can choose the wrong magnetic order, or give one to a crystal that really has none."], "values": {"formation_energy_eV_per_atom": -2.051, "energy_above_hull_meV_per_atom": 106, "band_gap_eV": 1.34, "gap_is_direct": false, "least_direct_gap_eV": 1.44, "density_g_per_cm3": 3.17, "volume_Å3_per_atom": 13.9, "magnetic_order": "ferromagnetic", "kind_of_order_is_decided_in_this_method": true, "net_moment_μB_per_formula_unit": 6.0, "dimensions_of_bonding": 3, "is_polar": true, "nearest_neighbours_Å": {"V–O": 1.6, "Fe–O": 1.95}, "neighbours": {"Fe": "6 O at 1.95 to 2.14 Å [FeO₆ octahedron, angles 83 to 98°]", "V1": "5 O (4 at 1.60 to 1.80 and 1 at 2.20 Å)", "V2, V3 and V4": "4 O at 1.65 to 1.78 Å [VO₄ tetrahedron, angles 104 to 115°]", "O1, O2, O5, O8, O11 and O12": "1 V at 1.66 to 1.79 Å and 1 Fe at 1.95 to 2.14 Å (V–O–Fe 125 to 161°)", "O3, O4, O9 and O10": "2 V at 1.75 to 1.80 Å (128 to 148° apart)", "O6": "1 V at 1.60 Å", "O7": "2 V at 1.65 and 2.20 Å (155° apart)"}, "shortest_distances_of_other_pairs_Å": {"V–V": 3.19, "Fe–V": 3.24}, "lowest_mixture_of_other_formulas": [{"formula": "Fe2V4O13", "space_group": "P2_1/c", "share_of_atoms": 0.559, "formation_energy_eV_per_atom": -2.169, "structure_is_from": "the Materials Project"}, {"formula": "V2O5", "space_group": "P4/n", "share_of_atoms": 0.412, "formation_energy_eV_per_atom": -2.296, "structure_is_from": "our own calculations"}, {"formula": "O2", "share_of_atoms": 0.029}], "energy_above_that_mixture_meV_per_atom": 106}, "structure": {"cell": {"a": 5.928, "b": 6.531, "c": 6.567, "alpha": 78.13, "beta": 75.69, "gamma": 76.19}, "sites": [["Fe", "1a", 0, 0, 0], ["V", "1a", 0.4689, 0.278, 0.2819], ["V", "1a", 0.4725, 0.7743, 0.6826], ["V", "1a", 0.9431, 0.1609, 0.4639], ["V", "1a", 0.9972, 0.5618, 0.8436], ["O", "1a", 0.0213, 0.9811, 0.2994], ["O", "1a", 0.0219, 0.3044, 0.9502], ["O", "1a", 0.1603, 0.3153, 0.4134], ["O", "1a", 0.2718, 0.611, 0.6795], ["O", "1a", 0.3379, 0.9077, 0.8847], ["O", "1a", 0.4645, 0.4705, 0.0857], ["O", "1a", 0.4885, 0.9532, 0.4644], ["O", "1a", 0.6235, 0.0946, 0.1022], ["O", "1a", 0.6661, 0.3226, 0.4232], ["O", "1a", 0.7658, 0.6328, 0.7009], ["O", "1a", 0.9162, 0.039, 0.7151], ["O", "1a", 0.9403, 0.7056, 0.0384]], "relaxed_in": "r²SCAN+U (U = 2.5 eV on Fe and 1 eV on V)", "before_relaxation": {"source": "a calculated one from the Materials Project", "space_group": "C2", "cell": {"a": 10.161, "b": 8.954, "c": 6.057, "beta": 110.3}, "sites": [["Fe", "2a", 0, 0, 0], ["V", "4c", 0.2005, 0.33, 0.9802], ["V", "4c", 0.2087, 0.5054, 0.5003], ["O", "4c", 0.1127, 0.0048, 0.3453], ["O", "4c", 0.1236, 0.8342, 0.9509], ["O", "4c", 0.1302, 0.4228, 0.7001], ["O", "4c", 0.136, 0.1514, 0.9542], ["O", "4c", 0.1568, 0.4226, 0.2079], ["O", "4c", 0.1644, 0.6833, 0.4678]]}}, "notes_on_the_results": {"notes": ["A learned potential took the first steps in at least one of the crystal's relaxations, and DFT finished the one that gave this structure. No distortion of lower symmetry was looked for, except any that an order of spins or orbitals brings, so the crystal may be unstable against one.", "The crystal's relaxation began in space group C2 with 17 atoms in the primitive cell, and didn't keep that symmetry.", "Through its 6 O, Fe shares corners with 6 V. Through its 5 O, V1 shares corners with 1 Fe and 3 V (V–O–V 128 to 155°). Through its 4 O, V2 shares corners with 1 Fe and 3 V (V–O–V 134 to 155°). Through their 4 O, V3 and V4 each share corners with 2 Fe and 2 V (V–O–V 128 to 148°).", "The V₂O₅ in the mixture lies 11 meV per atom below a measured form, which is in space group Pmmn (COD 2020756).", "Another structure of this formula, one from the Materials Project in space group C2, lies 11 meV per atom above the crystal.", "Occupations of the d shells' natural orbitals, out of 1 for each spin, with U = 2.5 eV on Fe and 1 eV on V: Fe, majority 0.99 × 3, 0.98 × 2 and minority 0.24, 0.23, 0.10, 0.09 × 2; V3, majority 0.37, 0.36, 0.32, 0.30 × 2 and minority 0.36, 0.34, 0.31, 0.29, 0.28; V4, majority 0.37, 0.35, 0.32, 0.30 × 2 and minority 0.36, 0.33, 0.31, 0.29, 0.27; V1, majority 0.40, 0.36, 0.35, 0.31, 0.26 and minority 0.38, 0.33, 0.30, 0.26, 0.25. Other sites are left out.", "The band gap runs from the top of the valence bands at the zone-boundary point k = (0.5, 0, 0) in the majority spin to the bottom of the conduction bands at a point near k = (0.05, 0.44, −0.17) in the other. The least direct gap within one spin lies at Γ. Here k is in the reciprocal axes of the conventional cell."]}, "run_times": {"relaxation_and_ground_state": ["The learned potential PET-OMat, first guess at the structure, which DFT may not use (17 atoms): 9 s on 4 vCPUs (Intel Xeon).", "r²SCAN+U single point, 6 runs (17 atoms): from 16 s (75 k-points, light settings) to 29 s (45 k-points, spin-polarised) on 4 vCPUs (Intel Xeon), summing to 2.5 min.", "r²SCAN+U single point, 43 runs (spin-polarised): from 8 s (17 atoms, 75 k-points, light settings) to 2.9 min (34 atoms, 192 k-points) on 16 vCPUs, summing to 18 min.", "r²SCAN+U search for the lowest filling of the orbitals, 2 runs (17 atoms, 12 k-points, spin-polarised, light settings): 21 s each on 4 vCPUs (Intel Xeon).", "r²SCAN+U relaxation, 10 runs: from 11 s (17 atoms, 45 k-points, spin-polarised, 2 steps) to 3.3 min (34 atoms, 40 k-points, spin-polarised, 15 steps) on 16 vCPUs, summing to 14 min.", "r²SCAN+U single point, 3 runs (34 atoms, 192 k-points, spin-polarised): 5.2 to 8.2 min each on 16 vCPUs (Intel Xeon), summing to 21 min.", "r²SCAN+U single point (17 atoms, 175 k-points, spin-polarised): 5.2 min on 4 vCPUs (Intel Xeon).", "r²SCAN+U relaxation, 2 runs (34 atoms, 24 k-points, spin-polarised): 79 s (7 steps) and 3.3 min (8 steps) on 16 vCPUs (Intel Xeon).", "r²SCAN+U single point with band energies (17 atoms, 175 k-points, bands at 178 k-points, spin-polarised): 3.4 min on 16 vCPUs (Intel Xeon).", "r²SCAN+U single point with band energies, 2 runs (17 atoms, 175 k-points, spin-polarised): 2.5 min (bands at 52 k-points) and 3.0 min (bands at 15 k-points) on 4 vCPUs (Intel Xeon).", "Together these used 17 vCPU-hours."]}}